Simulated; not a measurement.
{"formula": "Ce3Al", "space_group": "Pm-3m", "property": "plasma frequency and Fermi velocity", "method": {"name": "r²SCAN", "program": "The DFT code and BoltzTraP2 26.3.1", "known_error": "In our tests on 28 metals, its plasma frequencies missed the measured ones by 13% in the median and were mostly too high, most of all in the magnets Fe and FeSn, at 1.7 and 2.6 times the measured."}, "notes": ["BoltzTraP2 interpolated the bands from 85 irreducible k-points. The sums over the Fermi surface are at 300 K, without spin–orbit coupling. The plasma frequency is Drude's, unscreened. All electrons are taken to have one mean free path λ, which isn't calculated. Correlations that make electrons heavier are left out.", "These are the figures of the magnetic order that is given, and can change much with that order.", "Where Ce's 4f states lie at the Fermi level, their correlation can make the real velocity and plasma frequency far lower.", "The remaining notes are on the crystal's structure and ground state.", "r²SCAN leaves the 4f electron of trivalent Ce at the Fermi level, which can make an insulator a metal. A partly filled 4f shell has several states in r²SCAN, and a calculation can end in one that is up to 0.1 eV per atom above the lowest.", "r²SCAN can give a metal moments that are too large, or that the real one lacks, and can choose the wrong order."], "values": {"plasma_frequency_eV": 2.81, "rms_fermi_velocity_1e5_m_per_s": 2.23, "resistivity_times_mean_free_path_1e-16_ohm_m2": 18.3, "spin_polarisation_of_current_percent": -57}, "structure": {"cell": {"a": 4.742}, "sites": [["Ce", "3c", 0, 0.5, 0.5], ["Al", "1a", 0, 0, 0]], "relaxed_in": "r²SCAN", "starting_structure": "a calculated one from the Materials Project"}, "ground_state": {"method": "r²SCAN", "program": "dft", "energy_above_hull_meV_per_atom": 0, "magnetic_order": "ferromagnetic"}, "notes_on_the_results": {"notes": ["The mean plasma frequency is 1.31 eV for the majority spin and 2.49 eV for the minority spin, which add in squares. In these sums the two spins have 1.26 and 0.36 states per eV and atom, with root-mean-square velocities of 1.18 and 4.17 × 10⁵ m/s. With one relaxation time, the current's spin polarisation is 57%, in favour of the minority spin."]}, "run_times": {"this_property": ["r²SCAN single point with band energies, 2 runs (4 atoms, 2,048 k-points, spin-polarised): 47 s (bands at 40 k-points) and 52 s (bands at 85 k-points) on 4 vCPUs (AMD EPYC).", "r²SCAN single point with band energies (4 atoms, 2,048 k-points, bands at 320 k-points, spin-polarised): 20 s on 16 vCPUs (AMD EPYC).", "BoltzTraP2, band interpolation and Boltzmann transport, 2 runs (4 atoms): 9 s (22 bands, 40 irreducible k-points) and 10 s (23 bands, 85 irreducible k-points) on 4 vCPUs (Intel Xeon).", "Together these used 13 vCPU-minutes."]}}